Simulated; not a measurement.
{"formula": "Ti4Ta2Nb", "space_group": "P-1", "property": "relaxed structure and formation energy", "method": {"name": "r²SCAN", "program": "dft", "known_error": "On alloys and other crystals with few anions or none in our tests, it missed measured formation enthalpies by 0.05 eV per atom and volumes by 1.5% on average. Its competing phases and elements may have used any of our builds. Put on one zero, their energies agreed within 0.13 meV per atom in nine of ten, but about one magnetic run in fifty ended in another state."}, "notes": ["The values with spin–orbit coupling rest on a further run, with no atom moved and the spins started along c. All the others leave it out.", "The hull is built from a list of measured and predicted phases of these elements, in the same method. Most of those were relaxed by a learned potential and then loosely by DFT, which in a few left the potential's cell as it was.", "In our tests the cohesive energies of 22 transition metals missed by 0.4 eV per atom on average, and a compound carries its elements' errors in proportion.", "The states at the Fermi level are averaged over about 0.1 eV.", "A label such as Ti1 counts that element's sites, in the structure's order.", "The formation energy is relative to ω-Ti (lower in r²SCAN than its usual form), bcc Ta and bcc Nb.", "Our list of phases has no other structure of this formula, so none was compared."], "caution": "Some of these results are doubtful; see the notes after them.", "structure": {"cell": {"a": 2.814, "b": 7.168, "c": 7.174, "alpha": 118.14, "beta": 95.84, "gamma": 99.22}, "sites": [["Ti", "2i", 0.208, 0.721, 0.1478], ["Ti", "2i", 0.4599, 0.5707, 0.7201], ["Ta", "2i", 0.1313, 0.8589, 0.577], ["Nb", "1a", 0, 0, 0]], "relaxed_in": "r²SCAN", "before_relaxation": {"source": "a calculated one from the Alexandria database", "space_group": "P-1", "cell": {"a": 2.863, "b": 7.108, "c": 7.118, "alpha": 118.45, "beta": 95.96, "gamma": 98.39}, "sites": [["Ti", "2i", 0.2196, 0.725, 0.1446], ["Ti", "2i", 0.4831, 0.5708, 0.7225], ["Ta", "2i", 0.1342, 0.8538, 0.5723], ["Nb", "1a", 0, 0, 0]]}}, "values": {"formation_energy_eV_per_atom": 0.066, "energy_above_hull_meV_per_atom": 69, "cohesive_energy_eV_per_atom": 5.8, "band_gap_eV": 0.0, "states_at_fermi_level_per_eV_per_atom": 1.41, "unenhanced_sommerfeld_coefficient_mJ_per_K2_per_mol_of_atoms": 3.32, "density_g_per_cm3": 8.7, "volume_Å3_per_atom": 17.61, "magnetic_order": "antiferromagnetic", "kind_of_order_is_decided_in_this_method": true, "net_moment_μB_per_formula_unit": 0.0, "formation_energy_with_spin_orbit_eV_per_atom": 0.063, "band_gap_with_spin_orbit_eV": 0.0, "states_at_fermi_level_with_spin_orbit_per_eV_per_atom": 1.42, "dimensions_of_bonding": 3, "is_polar": false, "nearest_neighbours_Å": {"Ti–Nb": 2.78, "Ta–Nb": 2.8}, "neighbours": {"Ti1": "2 Nb at 2.78 and 3.34 Å, 4 Ta at 2.80 to 3.45 Å and 7 Ti at 2.81 to 3.14 Å", "Ti2": "2 Nb at 2.80 and 3.34 Å, 8 Ti at 2.81 to 3.49 Å and 4 Ta at 2.87 to 3.29 Å", "Ta": "2 Nb at 2.80 and 3.32 Å, 8 Ti at 2.80 to 3.45 Å and 4 Ta (2 at 2.81, 1 at 2.88 and 1 at 3.29 Å)", "Nb": "8 Ti (2 at 2.78, 2 at 2.80 and 4 at 3.34 Å), 4 Ta (2 at 2.80 and 2 at 3.32 Å) and 2 Nb at 2.81 Å"}, "lowest_mixture_of_other_formulas": [{"formula": "Ti", "share_of_atoms": 0.571}, {"formula": "Ta2Nb3", "space_group": "C2/m", "share_of_atoms": 0.238, "formation_energy_eV_per_atom": -0.005, "structure_is_by_analogy": true}, {"formula": "Ta", "space_group": "P-42_1m", "share_of_atoms": 0.191, "formation_energy_eV_per_atom": -0.01, "lies_below_the_elements_reference": true, "structure_is_from": "the Materials Project"}], "energy_above_that_mixture_meV_per_atom": 69}, "notes_on_the_results": {"notes": ["DFT reaches this structure both by itself and after a learned potential has taken the relaxation's first steps. No distortion of lower symmetry was looked for, except any that an order of spins or orbitals brings, so the crystal may be unstable against one.", "DFT often gives a metal weak moments that the real one lacks, so this one's may not be real."]}, "run_times": {"relaxation_and_ground_state": ["The learned potential PET-MAD, first guess at the structure, which DFT may not use (7 atoms): 9 s on 4 vCPUs (AMD EPYC).", "r²SCAN single point, 2 runs (7 atoms, 72 k-points, spin-polarised): 19 to 29 s each on 4 vCPUs (AMD EPYC).", "r²SCAN single point, 27 runs: from 9 s (7 atoms, 420 k-points, light settings) to 99 s (14 atoms, 216 k-points, spin-polarised, light settings) on 16 vCPUs (AMD EPYC), summing to 14 min.", "r²SCAN relaxation, 4 runs (spin-polarised): from 30 s (7 atoms, 160 k-points, 6 steps) to 2.3 min (14 atoms, 420 k-points, 5 steps) on 16 vCPUs (AMD EPYC), summing to 6.1 min.", "r²SCAN single point with band energies (14 atoms, 420 k-points, bands at 488 k-points, spin-polarised): 1.9 min on 16 vCPUs (AMD EPYC).", "r²SCAN single point with density of states (14 atoms, 80 k-points, 640-point k-mesh for the density of states, spin-polarised): 38 s on 16 vCPUs (AMD EPYC).", "r²SCAN+SOC single point with density of states (14 atoms, 80 k-points, 640-point k-mesh for the density of states): 2.6 min on 16 vCPUs (AMD EPYC).", "Together these used 6.8 vCPU-hours."]}}